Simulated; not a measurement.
{"series": "the O vacancy + H₂ → 2 H on its cations, at the vacancy that O194 leaves in a stack of amorphous Al₂O₃ on amorphous InGa₃Zn₂O₈, and in stacks made from the same glass, by the channel's share of In among In and Ga", "what_changes": "the channel's share of In among In and Ga, and with it the glass's own bonds and built-in field, as it rearranged when its cations were replaced. So a change between members is partly an accident of this small cell, and needn't have the sign of the mean over a film", "about": "These values are gathered from the members' own records, and the series may have further members that aren't given here. A pair of members is compared in the methods that have both. The methods disagree on it if two put it in opposite orders, each by more than any stated margin, and it's otherwise too close to tell if one is within that margin. Signs are counted likewise. A percentage is null where the mean size is within the margin. Agreement between methods doesn't show that they're right.", "quantities": [{"quantity": "the barrier from the start, in eV", "methods_and_checks": ["Plane-wave PAW DFT, with waves that fade out about a cutoff of 510 eV and end at 561, the one k-point (¼, ¼, ¼) and 0.01 eV of Gaussian smearing. A learned potential proposed each route, and r²SCAN and HSE06 each relaxed its ends and its elastic band, unless a member's note says otherwise. The other hybrids are single points on HSE06's path, and the other functionals on r²SCAN's. Each member has its own lowest route, so the partner atoms can differ, as well as what the series changes. A route has a start and an end. Each is this route's own local minimum, with the reactants or the products side by side, and their lowest form can lie well under it. A site alone was relaxed once from the clean stack's structure, with no search for lower forms. Against 10 measured activation energies of H₂'s reaction with dangling bonds and of the H's loss, with zero-point terms, HSE06 was 0.35 eV off on average (16% of their size). That missed our marks, but beat predicting no change between like cases. The others' mean misses were: HISS 0.36 eV (17%), r²SCAN 0.39 eV (18%). At the Si and Ge of a channel, its barriers counted from H₂ in the gas were on average 0.33 eV too low (21%), and its energies to free an H atom 0.48 eV too high (18%). Some of the measured barriers count from H₂ dissolved in the oxide, which could move that first error by 0.1 eV (6%) either way. Those are all in Si, SiGe, SiC or SiO₂, and no other material's, passivant's or step's energy was checked."], "members": [{"member": "25%: a vacancy of O, with amorphous InGa₃Zn₂O₈", "HSE06": 0.3, "HISS": 0.37, "r²SCAN": 0.2, "r²SCAN+rVV10": 0.2, "RPBE": 0.25}, {"member": "50%: a vacancy of O, with amorphous InGaZnO₄", "note": "The two paths differ in whether O73–Al181 and Al160–Al177 change, so some of the functionals' spread may come from that.", "HSE06": 1.36, "HISS": 1.4, "r²SCAN": 1.29, "r²SCAN+rVV10": 1.3, "RPBE": 1.4}, {"member": "75%: a vacancy of O, with amorphous In₃GaZn₂O₈", "note": "In r²SCAN another route's start, with the reactants placed otherwise, lies 0.22 eV under this one's, so the barrier from there is that much higher.", "HSE06": 0.8, "HISS": 0.88, "r²SCAN": 0.68, "r²SCAN+rVV10": 0.67, "RPBE": 0.76}], "agreement": {"margin": 0.05, "all methods": {"on_each_member's_sign": {"agree": 3, "disagree": 0}, "on_each_pair's_order": {"agree": 3, "disagree": 0}}, "HISS against HSE06": {"on_each_member's_sign": {"agree": 3, "disagree": 0}, "on_each_pair's_order": {"agree": 3, "disagree": 0}, "mean_difference": 0.0633, "mean_absolute_difference_as_percent_of_the_mean_size": 7.7, "mean_absolute_difference_in_changes_between_members_as_percent_of_their_mean_size": 3.8}, "r²SCAN against HSE06": {"on_each_member's_sign": {"agree": 3, "disagree": 0}, "on_each_pair's_order": {"agree": 3, "disagree": 0}, "mean_difference": -0.0967, "mean_absolute_difference_as_percent_of_the_mean_size": 11.8, "mean_absolute_difference_in_changes_between_members_as_percent_of_their_mean_size": 4.7}, "r²SCAN+rVV10 against HSE06": {"on_each_member's_sign": {"agree": 3, "disagree": 0}, "on_each_pair's_order": {"agree": 3, "disagree": 0}, "mean_difference": -0.0967, "mean_absolute_difference_as_percent_of_the_mean_size": 11.8, "mean_absolute_difference_in_changes_between_members_as_percent_of_their_mean_size": 6.6}, "RPBE against HSE06": {"on_each_member's_sign": {"agree": 3, "disagree": 0}, "on_each_pair's_order": {"agree": 3, "disagree": 0}, "mean_difference": -0.0167, "mean_absolute_difference_as_percent_of_the_mean_size": 5.3, "mean_absolute_difference_in_changes_between_members_as_percent_of_their_mean_size": 8.5}}}, {"quantity": "the reverse barrier, in eV", "methods_and_checks": ["Plane-wave PAW DFT, with waves that fade out about a cutoff of 510 eV and end at 561, the one k-point (¼, ¼, ¼) and 0.01 eV of Gaussian smearing. A learned potential proposed each route, and r²SCAN and HSE06 each relaxed its ends and its elastic band, unless a member's note says otherwise. The other hybrids are single points on HSE06's path, and the other functionals on r²SCAN's. Each member has its own lowest route, so the partner atoms can differ, as well as what the series changes. A route has a start and an end. Each is this route's own local minimum, with the reactants or the products side by side, and their lowest form can lie well under it. A site alone was relaxed once from the clean stack's structure, with no search for lower forms. Against 10 measured activation energies of H₂'s reaction with dangling bonds and of the H's loss, with zero-point terms, HSE06 was 0.35 eV off on average (16% of their size). That missed our marks, but beat predicting no change between like cases. The others' mean misses were: HISS 0.36 eV (17%), r²SCAN 0.39 eV (18%). At the Si and Ge of a channel, its barriers counted from H₂ in the gas were on average 0.33 eV too low (21%), and its energies to free an H atom 0.48 eV too high (18%). Some of the measured barriers count from H₂ dissolved in the oxide, which could move that first error by 0.1 eV (6%) either way. Those are all in Si, SiGe, SiC or SiO₂, and no other material's, passivant's or step's energy was checked."], "members": [{"member": "25%: a vacancy of O, with amorphous InGa₃Zn₂O₈", "HSE06": 1.65, "HISS": 1.99, "r²SCAN": 1.59, "r²SCAN+rVV10": 1.54}, {"member": "50%: a vacancy of O, with amorphous InGaZnO₄", "note": "The two paths differ in whether O73–Al181 and Al160–Al177 change, so some of the functionals' spread may come from that.", "HSE06": 2.03, "HISS": 2.24, "r²SCAN+rVV10": 1.94, "RPBE": 1.73}, {"member": "75%: a vacancy of O, with amorphous In₃GaZn₂O₈", "note": "In r²SCAN another route's start, with the reactants placed otherwise, lies 0.22 eV under this one's, so the barrier from there is that much higher.", "HSE06": 2.26, "HISS": 2.51, "r²SCAN": 2.29, "r²SCAN+rVV10": 2.26, "RPBE": 2.04}]}, {"quantity": "the reaction energy, in eV", "methods_and_checks": ["Plane-wave PAW DFT, with waves that fade out about a cutoff of 510 eV and end at 561, the one k-point (¼, ¼, ¼) and 0.01 eV of Gaussian smearing. A learned potential proposed each route, and r²SCAN and HSE06 each relaxed its ends and its elastic band, unless a member's note says otherwise. The other hybrids are single points on HSE06's path, and the other functionals on r²SCAN's. Each member has its own lowest route, so the partner atoms can differ, as well as what the series changes. A route has a start and an end. Each is this route's own local minimum, with the reactants or the products side by side, and their lowest form can lie well under it. A site alone was relaxed once from the clean stack's structure, with no search for lower forms. Against 10 measured activation energies of H₂'s reaction with dangling bonds and of the H's loss, with zero-point terms, HSE06 was 0.35 eV off on average (16% of their size). That missed our marks, but beat predicting no change between like cases. The others' mean misses were: HISS 0.36 eV (17%), r²SCAN 0.39 eV (18%). At the Si and Ge of a channel, its barriers counted from H₂ in the gas were on average 0.33 eV too low (21%), and its energies to free an H atom 0.48 eV too high (18%). Some of the measured barriers count from H₂ dissolved in the oxide, which could move that first error by 0.1 eV (6%) either way. Those are all in Si, SiGe, SiC or SiO₂, and no other material's, passivant's or step's energy was checked."], "members": [{"member": "25%: a vacancy of O, with amorphous InGa₃Zn₂O₈", "HSE06": -1.35, "r²SCAN": -1.39, "r²SCAN+rVV10": -1.35, "RPBE": -0.99}, {"member": "50%: a vacancy of O, with amorphous InGaZnO₄", "note": "The two paths differ in whether O73–Al181 and Al160–Al177 change, so some of the functionals' spread may come from that.", "HSE06": -0.67, "HISS": -0.84, "r²SCAN": -0.68, "r²SCAN+rVV10": -0.64, "RPBE": -0.33}, {"member": "75%: a vacancy of O, with amorphous In₃GaZn₂O₈", "note": "In r²SCAN another route's start, with the reactants placed otherwise, lies 0.22 eV under this one's, so the barrier from there is that much higher.", "HSE06": -1.46, "HISS": -1.64, "r²SCAN+rVV10": -1.6, "RPBE": -1.28}]}, {"quantity": "the top's height over the separated reactants, with the site neutral, any molecule in the gas and any carrier at the band edge of the material that each member names, in eV", "methods_and_checks": ["Plane-wave PAW DFT, with waves that fade out about a cutoff of 510 eV and end at 561, the one k-point (¼, ¼, ¼) and 0.01 eV of Gaussian smearing. A learned potential proposed each route, and r²SCAN and HSE06 each relaxed its ends and its elastic band, unless a member's note says otherwise. The other hybrids are single points on HSE06's path, and the other functionals on r²SCAN's. Each member has its own lowest route, so the partner atoms can differ, as well as what the series changes. A route has a start and an end. Each is this route's own local minimum, with the reactants or the products side by side, and their lowest form can lie well under it. A site alone was relaxed once from the clean stack's structure, with no search for lower forms. Against 10 measured activation energies of H₂'s reaction with dangling bonds and of the H's loss, with zero-point terms, HSE06 was 0.35 eV off on average (16% of their size). That missed our marks, but beat predicting no change between like cases. The others' mean misses were: HISS 0.36 eV (17%), r²SCAN 0.39 eV (18%). At the Si and Ge of a channel, its barriers counted from H₂ in the gas were on average 0.33 eV too low (21%), and its energies to free an H atom 0.48 eV too high (18%). Some of the measured barriers count from H₂ dissolved in the oxide, which could move that first error by 0.1 eV (6%) either way. Those are all in Si, SiGe, SiC or SiO₂, and no other material's, passivant's or step's energy was checked."], "members": [{"member": "25%: a vacancy of O, with amorphous InGa₃Zn₂O₈"}, {"member": "50%: a vacancy of O, with amorphous InGaZnO₄", "note": "The two paths differ in whether O73–Al181 and Al160–Al177 change, so some of the functionals' spread may come from that.", "HSE06": 1.71, "HISS": 1.7, "r²SCAN": 1.53, "r²SCAN+rVV10": 1.41, "RPBE": 2.06}, {"member": "75%: a vacancy of O, with amorphous In₃GaZn₂O₈", "note": "In r²SCAN another route's start, with the reactants placed otherwise, lies 0.22 eV under this one's, so the barrier from there is that much higher."}]}]}